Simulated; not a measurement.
{"formula": "Cd3P2", "space_group": "P4_2/nmc", "property": "relaxed structure and ground state", "method": {"name": "vdW-DF-cx", "program": "VASP 6.6.1", "in_general": "The crystal is relaxed with density functional theory in VASP, a plane-wave PAW code, using vdW-DF-cx, a nonlocal van der Waals functional, with spin. DFT starts from a learned potential's guess (PET-MAD or PET-OMat) where that lies near the starting structure, and from the starting structure too where the guess goes far. A few collinear magnetic orders are tried wherever a moment survives, and the relaxation keeps the starting symmetry unless such an order lowers it. All this is at 0 K, for perfectly ordered crystals, without zero-point energy, spin–orbit coupling or a Hubbard U. VASP gives the energies, forces and stresses, and our own optimiser moves the atoms and the cell, with the stress corrected for the finite cutoff.", "caveats": ["This is the tetragonal Cd₃P₂, of the Zn₃P₂ type. It has also been described as cubic."]}, "values": {"volume_Å3_per_atom": 23.34, "density_g_per_cm3": 5.68, "formation_energy_eV_per_atom": -0.016, "band_gap_eV": 0.0, "magnetic_order": "none"}, "structure": {"origin_choice": 2, "cell": {"a": 8.731, "c": 12.247}, "sites": [["Cd", "8g", 0.25, 0.0372, 0.1311], ["Cd", "8g", 0.25, 0.5079, 0.399], ["Cd", "8g", 0.25, 0.5321, 0.851], ["P", "4c", 0.75, 0.25, 0.0093], ["P", "4d", 0.25, 0.25, 0.4903], ["P", "8f", 0.0078, 0.9922, 0.25]], "relaxed_in": "vdW-DF-cx", "starting_structure": "a calculated one from the Materials Project", "before_relaxation": {"space_group": "P4_2/nmc", "origin_choice": 2, "cell": {"a": 8.803, "c": 12.35}, "sites": [["Cd", "8g", 0.25, 0.0389, 0.1323], ["Cd", "8g", 0.25, 0.5069, 0.4002], ["Cd", "8g", 0.25, 0.5353, 0.8505], ["P", "4c", 0.75, 0.25, 0.0078], ["P", "4d", 0.25, 0.25, 0.4909], ["P", "8f", 0.0075, 0.9925, 0.25]]}}, "notes_on_the_results": {"notes": ["Relaxed Cd₃P₂: space group P4_2/nmc, 40 atoms in the primitive cell, 23.34 Å³ per atom, 5.68 g/cm³", "Neighbours: Cd1 has 4 P (1 at 2.53, 2 at 2.60 and 1 at 3.04 Å) [CdP₄ tetrahedron, uneven bonds, angles 101 to 119°]. Cd2 has 4 P (2 at 2.51 and 2 at 2.79 Å) [CdP₄ tetrahedron, uneven bonds, angles 98 to 121°]. Cd3 has 4 P (1 at 2.56, 2 at 2.59 and 1 at 3.00 Å) [CdP₄ tetrahedron, uneven bonds, angles 99 to 121°]. P1 has 6 Cd (2 at 2.51, 2 at 2.56 and 2 at 3.04 Å). P2 has 6 Cd (2 at 2.51, 2 at 2.53 and 2 at 3.00 Å). P3 has 6 Cd (2 at 2.59, 2 at 2.60 and 2 at 2.79 Å). The shortest Cd–Cd distance is 3.30 Å.", "Formation energy: −0.016 eV per atom, from hcp Cd (space group P6_3/mmc) and black P (space group Cmce; measured enthalpies usually start from red P or else from white P, which lies higher).", "Magnetism: no moments. No lower state came from starting with parallel spins.", "Band gap (vdW-DF-cx): none, or under 0.05 eV, as the valence and conduction bands touch or nearly do. The density of states at the Fermi level, averaged over about 0.1 eV, is under 0.02 per eV per atom."]}, "run_times": {"this_calculation": ["The learned potential PET-MAD, first guess at the structure, which DFT may not use (40 atoms): 13 s on 4 vCPUs (AMD EPYC).", "VASP, vdW-DF-cx single point, 4 runs (40 atoms): from 3.0 min (8 k-points, spin-polarised, light settings) to 12 min (36 k-points, spin-polarised, light settings) on 32 vCPUs, summing to 27 min.", "The learned potential PET-OMat, finite-difference Hessian to precondition DFT's relaxation (40 atoms): 11 s on 4 vCPUs (Intel Xeon).", "VASP, vdW-DF-cx relaxation (40 atoms, 36 k-points, 3 steps): 13 min on 32 vCPUs (Intel Xeon).", "VASP, vdW-DF-cx single point with band energies (40 atoms, 64 k-points, bands at 108 k-points): 34 min on 32 vCPUs (Intel Xeon).", "Together these used 40 vCPU-hours."]}}